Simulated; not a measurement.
{"formula": "Mg2TiPd8", "space_group": "C2/m", "property": "relaxed structure and formation energy", "method": {"name": "r²SCAN", "program": "dft", "known_error": "On alloys and other crystals with few anions or none in our tests, it missed measured formation enthalpies by 0.05 eV per atom and volumes by 1.5% on average. Its competing phases and elements may have used any of our builds. Put on one zero, their energies agreed within 0.13 meV per atom in nine of ten, but about one magnetic run in fifty ended in another state."}, "notes": ["A learned potential took the relaxation's first steps, and DFT finished it. No distortion of lower symmetry was looked for, except any that an order of spins or orbitals brings, so the crystal may be unstable against one.", "The hull is built from a list of measured and predicted phases of these elements, in the same method. Most of those were relaxed by a learned potential and then loosely by DFT, which in a few left the potential's cell as it was.", "In our tests the cohesive energies of 22 transition metals missed by 0.4 eV per atom on average, and a compound carries its elements' errors in proportion.", "The states at the Fermi level are averaged over about 0.1 eV.", "A label such as Pd1 counts that element's sites, in the structure's order.", "The formation energy is relative to hcp Mg, ω-Ti (lower in r²SCAN than its usual form) and fcc Pd (ferromagnetic in r²SCAN, unlike the real metal; the moments lower that metal by about 10 meV per Pd atom).", "Our list of phases has no other structure of this formula, so none was compared."], "values": {"formation_energy_eV_per_atom": -0.532, "energy_above_hull_meV_per_atom": 54, "cohesive_energy_eV_per_atom": 4.25, "band_gap_eV": 0.0, "states_at_fermi_level_per_eV_per_atom": 0.53, "unenhanced_sommerfeld_coefficient_mJ_per_K2_per_mol_of_atoms": 1.25, "density_g_per_cm3": 9.43, "volume_Å3_per_atom": 15.18, "magnetic_order": "none", "dimensions_of_bonding": 3, "is_polar": false, "nearest_neighbours_Å": {"Mg–Pd": 2.66, "Ti–Pd": 2.69, "Pd–Pd": 2.72}, "neighbours": {"Mg": "10 Pd at 2.66 to 2.84 Å and 2 Mg at 3.00 Å [cuboctahedron]", "Ti": "12 Pd (2 at 2.69, 2 at 2.73 and 8 at 2.78 Å) [cuboctahedron]", "Pd1": "1 Ti at 2.73 Å, 3 Mg (2 at 2.75 and 1 at 2.84 Å) and 8 Pd at 2.76 to 2.87 Å [cuboctahedron]", "Pd2": "3 Mg (1 at 2.66 and 2 at 2.76 Å), 1 Ti at 2.69 Å and 8 Pd at 2.75 to 2.84 Å [cuboctahedron]", "Pd3": "7 Pd at 2.72 to 2.82 Å, 2 Ti at 2.78 Å and 3 Mg (2 at 2.80 and 1 at 2.83 Å) [cuboctahedron]", "Pd4": "1 Mg at 2.71 Å, 9 Pd at 2.72 to 2.87 Å and 2 Ti at 2.78 Å [cuboctahedron]"}, "shortest_distances_of_other_pairs_Å": {"Mg–Ti": 3.9, "Ti–Ti": 4.0}, "lowest_mixture_of_other_formulas": [{"formula": "MgTiPd6", "space_group": "P4/mmm", "share_of_atoms": 0.727, "formation_energy_eV_per_atom": -0.585, "structure_is_from": "Alexandria"}, {"formula": "MgPd2", "space_group": "Pnma", "share_of_atoms": 0.273, "formation_energy_eV_per_atom": -0.587, "structure_is_from": "the Materials Project"}], "energy_above_that_mixture_meV_per_atom": 54}, "structure": {"cell": {"a": 14.036, "b": 3.999, "c": 6.194, "beta": 106.21}, "sites": [["Mg", "4i", 0.2781, 0, 0.3482], ["Ti", "2a", 0, 0, 0], ["Pd", "4i", 0.0929, 0, 0.4498], ["Pd", "4i", 0.1777, 0, 0.9144], ["Pd", "4i", 0.3628, 0, 0.8201], ["Pd", "4i", 0.4588, 0, 0.2715]], "relaxed_in": "r²SCAN", "before_relaxation": {"source": "a calculated one from the Alexandria database", "space_group": "C2/m", "cell": {"a": 14.143, "b": 4.043, "c": 6.255, "beta": 106.54}, "sites": [["Mg", "4i", 0.2783, 0, 0.3483], ["Ti", "2a", 0, 0, 0], ["Pd", "4i", 0.0932, 0, 0.4504], ["Pd", "4i", 0.1777, 0, 0.9152], ["Pd", "4i", 0.3625, 0, 0.819], ["Pd", "4i", 0.459, 0, 0.2711]]}}, "notes_on_the_results": {"notes": ["No lower state came from starting with parallel or opposed spins."]}, "run_times": {"relaxation_and_ground_state": ["The learned potential PET-MAD, first guess at the structure, which DFT may not use (11 atoms): 15 s on 4 vCPUs (Intel Xeon).", "r²SCAN single point, 5 runs (11 atoms): from 17 s (200 k-points, light settings) to 21 s (288 k-points, light settings) on 4 vCPUs, summing to 94 s.", "r²SCAN single point, 8 runs: from 7 s (11 atoms, 200 k-points, spin-polarised, light settings) to 34 s (22 atoms, 120 k-points, spin-polarised, light settings) on 16 vCPUs (AMD EPYC), summing to 2.2 min.", "r²SCAN relaxation (11 atoms, 243 k-points, 5 steps): 11 s on 16 vCPUs (AMD EPYC).", "r²SCAN single point with band energies (11 atoms, 315 k-points, bands at 404 k-points): 21 s on 16 vCPUs (AMD EPYC).", "Together these used 52 vCPU-minutes."]}}